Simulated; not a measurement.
{"formula": "In3V2F9", "space_group": "R-3c", "property": "band gap", "method": {"name": "HSE06, without phonons or spin–orbit coupling", "program": "dft", "known_error": "In our tests on 44 magnetic insulators of 3d metals, HSE06 missed the measured gap, mostly an edge of absorption, by 0.7 eV on average, and was usually too wide."}, "notes": ["HSE06's band edges were sought on its k-mesh, at points where the ground state's bands lie at or near their edges, and where its own levels pointed to a narrower gap. So a place that symmetry doesn't fix is usually taken from those bands, and is only rough.", "Excitations within a partly filled d shell can absorb light far below this gap.", "HSE06 with spin–orbit coupling isn't set up here for magnets.", "Spin–orbit coupling, which is left out, may change this gap.", "Coordinates of k are in the reciprocal axes of the conventional cell.", "The remaining notes are on the crystal's structure and ground state.", "r²SCAN+U can choose the wrong magnetic order, or give one to a crystal that really has none."], "structure": {"cell": {"a": 10.607, "c": 14.456}, "sites": [["In", "18e", 0.3792, 0, 0.25], ["V", "12c", 0, 0, 0.1514], ["F", "18e", 0.864, 0, 0.25], ["F", "36f", 0.0137, 0.1623, 0.0876]], "relaxed_in": "r²SCAN+U (U = 1 eV on V)", "starting_structure": "a calculated one from the Alexandria database"}, "values": {"band_gap_eV": 3.33, "gap_type": "indirect, but nearly direct", "valence_top_at": "near k = (0, 0.67, 0.33)", "conduction_bottom_at": "near k = (0, 0, 0.57)", "least_direct_gap_eV": 3.35, "least_direct_gap_at": "near k = (0.25, 0, 0.79)", "band_gap_with_spin_orbit_eV": null, "sizes_of_the_largest_moments_within_atomic_spheres_μB": {"V": 1.51}}, "ground_state": {"method": "r²SCAN+U", "program": "dft", "energy_above_hull_meV_per_atom": 103, "band_gap_eV": 1.76, "magnetic_order": "antiferromagnetic"}, "run_times": {"this_property": ["HSE06 single point with band energies (28 atoms, 3×3×3 k-mesh, bands at 6 k-points, spin-polarised): 1.7 min on 16 vCPUs (AMD EPYC)."]}}